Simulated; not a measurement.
{"formula": "C14H13BrCl2N2O2PtS", "space_group": "P-1", "property": "electric field gradients and quadrupole couplings", "method": {"name": "r²SCAN+rVV10", "program": "dft", "known_error": "In our tests on 74 crystals, 83 quadrupole couplings of various elements lay typically 10% from the measured ones, and within 25% four times in five, though small ones can be far off."}, "notes": ["The gradients are for atoms at rest. Vzz is the tensor's principal value of largest size. A coupling is the size of eQVzz/h, for the isotope's tabulated quadrupole moment Q (Stone, IAEA, INDC(NDS)-0833, 2021). A site's number counts its element's sites in the structure's order.", "Spin–orbit coupling is left out, which can move the gradients at and beside Pt. In our tests it moved some heavy elements' by next to nothing, and Bi's in Bi₂Se₃ by over half.", "Our tests had no ²H, and no ¹⁴N in a molecule. Where water or a CH₃, NH₃ or NH₄ group turns, a measured coupling is an average, and can be far smaller.", "The remaining notes are on the crystal's structure and ground state.", "In a crystal of molecules, the gap in r²SCAN+rVV10 was typically 35 to 45% narrower than by G₀W₀ in our tests.", "With spin–orbit coupling a gap in r²SCAN+rVV10 is usually too narrow, so it needn't be nearer the real one than the gap without."], "caution": "Some of these results are doubtful; see the notes after them.", "values": {"sites": {"N1": {"Vzz_1e21_V_per_m2": -9.56, "asymmetry": 0.12, "isotope": "14N", "quadrupole_coupling_size_MHz": 4.73, "highest_NQR_line_MHz": 3.68}, "N2": {"Vzz_1e21_V_per_m2": 3.42, "asymmetry": 0.7, "isotope": "14N", "quadrupole_coupling_size_MHz": 1.69, "highest_NQR_line_MHz": 1.57}, "H1": {"Vzz_1e21_V_per_m2": 2.77, "asymmetry": 0.03, "isotope": "2H", "quadrupole_coupling_size_MHz": 0.191, "highest_NQR_line_MHz": 0.145}, "H2": {"Vzz_1e21_V_per_m2": 2.68, "asymmetry": 0.03, "isotope": "2H", "quadrupole_coupling_size_MHz": 0.185, "highest_NQR_line_MHz": 0.141}, "H3": {"Vzz_1e21_V_per_m2": 2.76, "asymmetry": 0.06, "isotope": "2H", "quadrupole_coupling_size_MHz": 0.191, "highest_NQR_line_MHz": 0.146}, "H4": {"Vzz_1e21_V_per_m2": 2.82, "asymmetry": 0.05, "isotope": "2H", "quadrupole_coupling_size_MHz": 0.195, "highest_NQR_line_MHz": 0.149}, "H5": {"Vzz_1e21_V_per_m2": 2.75, "asymmetry": 0.03, "isotope": "2H", "quadrupole_coupling_size_MHz": 0.19, "highest_NQR_line_MHz": 0.144}, "H6": {"Vzz_1e21_V_per_m2": 2.65, "asymmetry": 0.04, "isotope": "2H", "quadrupole_coupling_size_MHz": 0.183, "highest_NQR_line_MHz": 0.139}, "H7": {"Vzz_1e21_V_per_m2": 2.79, "asymmetry": 0.04, "isotope": "2H", "quadrupole_coupling_size_MHz": 0.193, "highest_NQR_line_MHz": 0.147}, "H8": {"Vzz_1e21_V_per_m2": 2.78, "asymmetry": 0.07, "isotope": "2H", "quadrupole_coupling_size_MHz": 0.192, "highest_NQR_line_MHz": 0.147}, "H9": {"Vzz_1e21_V_per_m2": 2.87, "asymmetry": 0.07, "isotope": "2H", "quadrupole_coupling_size_MHz": 0.198, "highest_NQR_line_MHz": 0.152}, "H10": {"Vzz_1e21_V_per_m2": 2.85, "asymmetry": 0.03, "isotope": "2H", "quadrupole_coupling_size_MHz": 0.197, "highest_NQR_line_MHz": 0.149}, "H11": {"Vzz_1e21_V_per_m2": 2.84, "asymmetry": 0.05, "isotope": "2H", "quadrupole_coupling_size_MHz": 0.196, "highest_NQR_line_MHz": 0.15}, "H12": {"Vzz_1e21_V_per_m2": 2.76, "asymmetry": 0.07, "isotope": "2H", "quadrupole_coupling_size_MHz": 0.191, "highest_NQR_line_MHz": 0.147}, "H13": {"Vzz_1e21_V_per_m2": 2.92, "asymmetry": 0.05, "isotope": "2H", "quadrupole_coupling_size_MHz": 0.202, "highest_NQR_line_MHz": 0.154}, "Pt": {"Vzz_1e21_V_per_m2": null}, "C1": {"Vzz_1e21_V_per_m2": 2.57, "asymmetry": 0.07}, "C2": {"Vzz_1e21_V_per_m2": -1.67, "asymmetry": 0.88}, "C3": {"Vzz_1e21_V_per_m2": -2.8, "asymmetry": 0.4}, "C4": {"Vzz_1e21_V_per_m2": 2.46, "asymmetry": 0.18}, "C5": {"Vzz_1e21_V_per_m2": 3.24, "asymmetry": 0.23}, "C6": {"Vzz_1e21_V_per_m2": -2.77, "asymmetry": 0.3}, "C7": {"Vzz_1e21_V_per_m2": 3.83, "asymmetry": 0.03}, "C8": {"Vzz_1e21_V_per_m2": -3.69, "asymmetry": 0.79}, "C9": {"Vzz_1e21_V_per_m2": -2.6, "asymmetry": 0.1}, "C10": {"Vzz_1e21_V_per_m2": 2.94, "asymmetry": 0.12}, "C11": {"Vzz_1e21_V_per_m2": 3.19, "asymmetry": 0.42}, "C12": {"Vzz_1e21_V_per_m2": 2.93, "asymmetry": 0.08}, "C13": {"Vzz_1e21_V_per_m2": 2.6, "asymmetry": 0.39}, "C14": {"Vzz_1e21_V_per_m2": 2.44, "asymmetry": 0.34}, "O1": {"Vzz_1e21_V_per_m2": 14.1, "asymmetry": 0.19, "isotope": "17O", "quadrupole_coupling_size_MHz": 8.7, "highest_NQR_line_MHz": 2.59}, "O2": {"Vzz_1e21_V_per_m2": 15.2, "asymmetry": 0.06, "isotope": "17O", "quadrupole_coupling_size_MHz": 9.38, "highest_NQR_line_MHz": 2.81}, "S": {"Vzz_1e21_V_per_m2": -8.57, "asymmetry": 0.59, "isotope": "33S", "quadrupole_coupling_size_MHz": 14.4, "highest_NQR_line_MHz": 7.6}, "Br": {"Vzz_1e21_V_per_m2": 71.6, "asymmetry": 0.13, "isotope": "79Br", "quadrupole_coupling_size_MHz": 534, "highest_NQR_line_MHz": 268}, "Cl1": {"Vzz_1e21_V_per_m2": 23.0, "asymmetry": 0.17, "Vzz_axis": "towards a neighbouring Pt", "isotope": "35Cl", "quadrupole_coupling_size_MHz": 45.5, "highest_NQR_line_MHz": 22.9}, "Cl2": {"Vzz_1e21_V_per_m2": 22.8, "asymmetry": 0.13, "Vzz_axis": "towards a neighbouring Pt", "isotope": "35Cl", "quadrupole_coupling_size_MHz": 45.1, "highest_NQR_line_MHz": 22.6}}}, "structure": {"cell": {"a": 8.321, "b": 8.306, "c": 13.653, "alpha": 95.23, "beta": 106.94, "gamma": 106.27}, "sites": [["N", "2i", 0.1538, 0.1337, 0.2614], ["N", "2i", 0.1863, 0.093, 0.8783], ["H", "2i", 0.0586, 0.161, 0.4974], ["H", "2i", 0.1014, 0.7321, 0.5522], ["H", "2i", 0.0888, 0.342, 0.0592], ["H", "2i", 0.0843, 0.4671, 0.306], ["H", "2i", 0.1529, 0.9043, 0.4838], ["H", "2i", 0.1747, 0.5292, 0.4465], ["H", "2i", 0.2415, 0.6732, 0.3633], ["H", "2i", 0.2601, 0.5693, 0.8927], ["H", "2i", 0.2956, 0.7684, 0.7715], ["H", "2i", 0.3798, 0.5478, 0.1796], ["H", "2i", 0.4365, 0.9729, 0.181], ["H", "2i", 0.4737, 0.5258, 0.6528], ["H", "2i", 0.503, 0.3852, 0.9359], ["Pt", "2i", 0.1167, 0.2199, 0.7576], ["C", "2i", 0.0484, 0.7972, 0.4908], ["C", "2i", 0.0787, 0.1705, 0.1687], ["C", "2i", 0.0911, 0.9505, 0.896], ["C", "2i", 0.1346, 0.5715, 0.3725], ["C", "2i", 0.1551, 0.3169, 0.1343], ["C", "2i", 0.3083, 0.2403, 0.3196], ["C", "2i", 0.317, 0.4291, 0.2003], ["C", "2i", 0.3252, 0.0432, 0.0338], ["C", "2i", 0.3396, 0.1558, 0.9649], ["C", "2i", 0.3798, 0.6789, 0.915], ["C", "2i", 0.3984, 0.3914, 0.2952], ["C", "2i", 0.3989, 0.7931, 0.8463], ["C", "2i", 0.4517, 0.0632, 0.1293], ["C", "2i", 0.49, 0.2978, 0.9892], ["O", "2i", 0.1673, 0.9142, 0.9888], ["O", "2i", 0.1859, 0.4979, 0.6172], ["S", "2i", 0.0456, 0.3534, 0.6283], ["Br", "2i", 0.4142, 0.1816, 0.4495], ["Cl", "2i", 0.064, 0.702, 0.16], ["Cl", "2i", 0.3167, 0.1459, 0.6899]], "relaxed_in": "r²SCAN+rVV10", "starting_structure": "a measured one from the Crystallography Open Database"}, "ground_state": {"method": "r²SCAN+rVV10", "program": "dft", "energy_above_hull_meV_per_atom": 302, "magnetic_order": "none"}, "notes_on_the_results": {"notes": ["In 10²¹ V/m², Vzz comes out as −4.65 (asymmetry 0.31) at Pt. That isn't given as a value, since it's what is left of large parts that cancel, on which our codes have disagreed.", "By Löwdin's projections, Cl1's p orbital along the axis of Vzz holds 1.59 electrons, and the two across it 1.96 each on average; Cl2's p orbital along the axis of Vzz holds 1.59 electrons, and the two across it 1.97 each on average. These counts move charge from anions to cations, so they compare only between sites with like neighbours, and to about 0.03 electron. In our tests such counts followed large changes of a gradient, but not always those of about 10%.", "Where the asymmetry is near 1, Vzz's sign and axis say little.", "The remaining notes are on the crystal's structure and ground state.", "The ground state's band edges weren't searched for again with spin–orbit coupling, so its gap with that may be too wide."]}, "run_times": {"this_property": ["r²SCAN+rVV10 single point with electric field gradients (72 atoms, 60 k-points): 29 s on 16 vCPUs (AMD EPYC).", "r²SCAN+rVV10 single point (72 atoms, 60 k-points): 60 s on 16 vCPUs (AMD EPYC).", "Together these used 24 vCPU-minutes."]}}